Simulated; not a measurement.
{"material": "amorphous SiO₂/largely crystalline HfO₂ with an oxide layer of 75% Lu and 25% Nb", "family": "dipole layers between amorphous silica and largely crystalline hafnia", "design": {"dopant": "Lu", "codopant": "Nb", "share": 25}, "added_cations_1e14_per_cm2": {"Lu": 5.44, "Nb": 1.81}, "method": "Learned potentials made this structure. NEP89 quenched the two films, and PET-MAD relaxed them, and then, with every mass set to 25 u, melted the middle of the stack at 5000 K, held it at 3200 K for 4.5 ps, cooled it to 1400 K in 9 ps and then to 100 K, and relaxed it. r²SCAN at 500 eV (PAW, Γ point, dipole correction) then relaxed it for up to 12 steps, towards 0.12 eV/Å. Atoms tagged 0 stayed where the potentials put them, and those tagged 2 moved as one body. The undoped stacks' and crystalline oxides' values were calculated beforehand in the DFT code, with the same PAW files. A threshold shift is the vacuum step of a blank, which is the same stack with a layer of HfO₂, less this stack's.", "check_against_measurements": "This method missed its check: for six elements, differences between mean shifts were 0.32 V off, where 0.25 was allowed and predicting no change gives 0.44. That supports a large change's direction, and not its size. The other quantities are unchecked. No measured shift was compared for Lu. No measured shift was compared for Nb.", "limits": "There is no silicon channel, gate metal or fixed charge, and the layer was put at the interface by hand. The potentials have no explicit long-range electrostatics. PET-MAD's energies favour large dipoles more than r²SCAN's do, so it probably exaggerates differences between layers. The slab's free faces can set its gap. The melt's height is fixed by an assumed volume for each oxide, which the added thickness mostly repeats.", "note": "This is one small glass. Its step scatters from glass to glass by 0.6 to 1.2 V, depending on the layer, so only the mean of many is a prediction. A state's shares are as the DFT code divides it among the atoms, and another division would give other shares.", "zero_of_the_shifts": "The blank only adds HfO₂ to HfO₂, which should shift nothing, yet its vacuum step lies 0.26 ± 0.05 V from that of the stack with no layer, for an unknown cause. So the zero of these shifts is unsure by about that much, and those from the blank were mostly more negative than the measured ones. This layer's mean shift is negative from the blank and positive from the stack with no layer, so the calculation doesn't show which way it moves a threshold.", "threshold_shift_of_all_cells_V": {"mean": -0.088, "standard_error": 0.078, "cells": 126, "mean_from_the_stack_with_no_layer": 0.186}, "r2SCAN": {"vacuum_step_hafnia_less_silica_eV": -0.279, "slab_gap_eV": 3.126, "highest_filled_state_shares": {"O": 0.95, "Si": 0.0, "Hf": 0.05, "Lu": 0.0, "Nb": 0.0}, "lowest_empty_state_shares": {"O": 0.35, "Si": 0.01, "Hf": 0.06, "Lu": 0.02, "Nb": 0.56}, "threshold_shift_V": -1.182, "largest_force_left_eV_per_angstrom": 0.051, "dopants": {"Lu": {"effective_coordination_number": 5.26, "oxygen_bond_angstrom": 2.214, "share_of_its_oxygens_on_Si": 0.32, "share_of_its_oxygens_on_Hf": 0.57}, "Nb": {"effective_coordination_number": 3.94, "oxygen_bond_angstrom": 1.856, "share_of_its_oxygens_on_Si": 0.12, "share_of_its_oxygens_on_Hf": 0.38}}, "Si_O_Si_bridges": 44, "oxygens_on_one_Si": 8, "O_O_bonds": 0}, "structure_from_the_learned_potentials": {"cell_angstrom": [10.5, 10.5, 29.0], "elements": "O Si O O O O O O O O O O O Si Si Si O O Si Si O O O O Si Si O Si Si O Si O Si O O O O Si O Si Si O O O Si O O O O O Si O O O O O O O Si O Si O Si O O Si Si Si Si O O O Hf O O Hf Hf O O O O O O O O O O O O Hf O O O Hf O Hf O O O O O O Hf O Hf O O Hf Hf Hf O O Hf O O O Hf Hf O O O O Hf O Hf Hf O Hf O Hf O Hf O O Hf Hf O O O Hf O O O Hf O O O O Lu O Lu O O Lu O O Nb Lu O Nb Lu Lu O O O O", "tags": "0110011100010000110011011111000110010011100000101001011000011110001100111112112222211121222111121121222111221121222211221121212211222112221112121111111111111111111111", "positions_angstrom": [[9.02, 7.674, 5.923], [6.401, 8.847, 13.237], [4.596, 5.659, 12.628], [6.569, 7.898, 8.533], [5.704, 0.952, 7.574], [9.686, 7.803, 12.851], [10.052, 10.066, 11.52], [2.65, 1.872, 9.338], [7.184, 9.766, 5.985], [5.627, 4.313, 5.357], [6.888, 3.154, 7.242], [1.059, 3.428, 10.779], [9.786, 10.264, 5.882], [10.114, 6.482, 6.261], [3.222, 9.884, 6.203], [6.782, 3.162, 5.613], [1.688, 6.583, 19.106], [3.769, 8.53, 20.322], [4.653, 4.762, 6.622], [9.652, 3.538, 5.897], [5.804, 6.108, 10.295], [1.847, 9.919, 10.039], [3.261, 10.345, 7.755], [5.895, 2.375, 9.638], [2.459, 6.254, 9.653], [8.985, 8.838, 11.846], [1.829, 9.018, 12.425], [1.18, 10.12, 11.48], [9.175, 4.836, 8.519], [6.327, 1.685, 5.123], [5.993, 0.391, 6.051], [6.937, 10.334, 9.818], [4.839, 6.704, 11.453], [0.166, 2.249, 5.756], [3.303, 5.57, 6.198], [1.645, 2.93, 13.825], [5.41, 5.811, 7.588], [2.508, 6.942, 6.615], [5.947, 1.246, 11.962], [5.261, 1.124, 13.409], [7.631, 8.98, 9.2], [2.224, 7.022, 8.208], [3.272, 8.268, 6.123], [9.987, 6.098, 7.853], [8.67, 9.215, 6.413], [1.891, 0.118, 5.582], [8.446, 8.256, 10.432], [4.352, 3.371, 7.459], [8.256, 1.902, 10.848], [10.084, 5.055, 5.451], [0.534, 0.724, 6.285], [9.557, 4.483, 10.003], [1.067, 7.062, 5.904], [0.075, 9.612, 15.106], [5.528, 10.072, 13.928], [8.748, 9.251, 8.035], [8.274, 3.358, 5.042], [9.363, 3.619, 7.481], [5.638, 2.512, 8.048], [3.344, 2.961, 11.631], [6.803, 1.32, 10.554], [2.936, 4.66, 9.501], [0.238, 4.84, 11.007], [4.597, 10.316, 5.483], [0.81, 0.624, 7.915], [6.348, 6.304, 8.788], [2.592, 3.229, 10.218], [2.529, 2.13, 12.793], [2.168, 0.381, 8.804], [7.698, 5.417, 8.783], [7.711, 9.524, 12.579], [1.077, 6.136, 10.552], [0.445, 1.867, 18.824], [5.341, 0.428, 16.825], [7.29, 3.843, 20.277], [2.008, 0.693, 23.526], [2.064, 4.568, 19.732], [9.426, 5.739, 18.932], [3.757, 7.092, 23.958], [3.757, 9.899, 23.898], [7.256, 9.901, 23.906], [7.259, 1.842, 23.956], [3.758, 4.65, 23.903], [3.85, 5.202, 18.552], [7.561, 7.973, 20.358], [6.878, 10.138, 19.208], [8.998, 4.696, 21.95], [7.768, 2.721, 16.801], [9.007, 7.418, 22.142], [9.007, 0.696, 23.528], [5.506, 9.944, 21.944], [1.133, 6.722, 14.285], [3.486, 7.078, 10.588], [4.521, 2.251, 16.373], [0.191, 8.728, 20.258], [2.008, 5.944, 23.53], [0.452, 3.32, 20.288], [6.788, 8.01, 14.565], [8.997, 9.945, 21.944], [2.642, 9.232, 15.221], [7.256, 4.652, 23.912], [5.507, 4.696, 21.949], [5.509, 0.695, 23.53], [3.759, 4.095, 15.833], [5.409, 4.176, 19.552], [1.626, 0.223, 18.674], [3.758, 1.84, 23.956], [0.258, 3.281, 22.43], [2.047, 8.708, 19.38], [10.46, 6.867, 17.659], [2.005, 4.692, 21.948], [9.083, 8.482, 18.059], [3.76, 8.53, 22.427], [2.009, 2.166, 22.138], [5.508, 7.417, 22.145], [2.005, 9.941, 21.943], [1.372, 10.447, 16.558], [8.823, 9.571, 19.752], [0.256, 9.9, 23.896], [0.259, 7.092, 23.956], [5.614, 2.247, 14.557], [6.267, 6.02, 19.342], [0.258, 8.529, 22.426], [9.13, 0.956, 19.009], [7.258, 3.286, 22.433], [8.072, 5.794, 20.261], [7.259, 7.094, 23.958], [3.758, 3.281, 22.43], [5.503, 2.737, 18.1], [8.027, 8.546, 16.297], [0.26, 1.841, 23.955], [9.006, 5.946, 23.533], [5.51, 2.168, 22.144], [4.304, 6.796, 15.582], [7.085, 1.015, 17.771], [5.509, 5.945, 23.534], [9.008, 2.169, 22.142], [0.257, 4.65, 23.901], [7.959, 10.482, 16.361], [3.137, 6.361, 17.153], [1.187, 8.513, 17.427], [2.008, 7.415, 22.14], [9.906, 4.123, 15.307], [7.257, 8.535, 22.43], [1.368, 1.146, 12.042], [3.729, 8.221, 17.813], [3.674, 3.492, 20.352], [9.308, 6.959, 15.971], [9.585, 5.986, 14.09], [7.334, 4.79, 14.524], [4.788, 8.919, 15.976], [10.065, 4.613, 12.443], [8.666, 2.034, 13.812], [9.796, 2.295, 12.112], [6.374, 8.159, 17.22], [0.255, 1.629, 16.799], [1.251, 8.507, 14.162], [5.65, 8.217, 19.278], [3.636, 1.111, 13.354], [8.276, 3.256, 15.133], [5.144, 5.202, 14.532], [1.455, 3.451, 15.948], [1.32, 5.646, 16.671], [1.715, 3.366, 18.148], [2.763, 1.411, 16.196], [5.515, 8.061, 12.125]]}, "structure_after_r2SCAN": {"cell_angstrom": [10.5, 10.5, 29.0], "elements": "O Si O O O O O O O O O O O Si Si Si O O Si Si O O O O Si Si O Si Si O Si O Si O O O O Si O Si Si O O O Si O O O O O Si O O O O O O O Si O Si O Si O O Si Si Si Si O O O Hf O O Hf Hf O O O O O O O O O O O O Hf O O O Hf O Hf O O O O O O Hf O Hf O O Hf Hf Hf O O Hf O O O Hf Hf O O O O Hf O Hf Hf O Hf O Hf O Hf O O Hf Hf O O O Hf O O O Hf O O O O Lu O Lu O O Lu O O Nb Lu O Nb Lu Lu O O O O", "tags": "0110011100010000110011011111000110010011100000101001011000011110001100111112112222211121222111121121222111221121222211221121212211222112221112121111111111111111111111", "positions_angstrom": [[9.02, 7.674, 5.923], [6.435, 8.7, 13.228], [4.608, 5.53, 12.607], [6.569, 7.898, 8.533], [5.704, 0.952, 7.574], [9.688, 7.562, 12.783], [10.096, 9.901, 11.543], [2.711, 1.837, 9.325], [7.184, 9.766, 5.985], [5.627, 4.313, 5.357], [6.888, 3.154, 7.242], [1.067, 3.331, 10.694], [9.786, 10.264, 5.882], [10.114, 6.482, 6.261], [3.222, 9.884, 6.203], [6.782, 3.162, 5.613], [1.7, 6.166, 19.058], [3.762, 8.01, 20.288], [4.653, 4.762, 6.622], [9.652, 3.538, 5.897], [5.788, 6.039, 10.272], [1.84, 9.849, 9.98], [3.261, 10.345, 7.755], [5.93, 2.355, 9.632], [2.457, 6.21, 9.65], [9.018, 8.67, 11.839], [1.89, 8.858, 12.376], [1.222, 9.964, 11.455], [9.175, 4.836, 8.519], [6.327, 1.685, 5.123], [5.993, 0.391, 6.051], [6.95, 10.297, 9.808], [4.838, 6.6, 11.455], [0.166, 2.249, 5.756], [3.303, 5.57, 6.198], [1.633, 2.724, 13.78], [5.41, 5.811, 7.588], [2.508, 6.942, 6.615], [5.992, 1.171, 11.935], [5.32, 0.973, 13.376], [7.648, 8.952, 9.204], [2.224, 7.022, 8.208], [3.272, 8.268, 6.123], [9.987, 6.098, 7.853], [8.67, 9.215, 6.413], [1.891, 0.118, 5.582], [8.468, 8.175, 10.392], [4.352, 3.371, 7.459], [8.308, 1.836, 10.822], [10.084, 5.055, 5.451], [0.534, 0.724, 6.285], [9.547, 4.453, 9.989], [1.067, 7.062, 5.904], [0.149, 9.264, 15.05], [5.552, 9.924, 13.872], [8.748, 9.251, 8.035], [8.274, 3.358, 5.042], [9.363, 3.619, 7.481], [5.638, 2.512, 8.048], [3.343, 2.902, 11.624], [6.842, 1.283, 10.535], [2.956, 4.623, 9.482], [0.245, 4.725, 10.984], [4.597, 10.316, 5.483], [0.81, 0.624, 7.915], [6.348, 6.304, 8.788], [2.618, 3.192, 10.201], [2.562, 1.986, 12.744], [2.168, 0.381, 8.804], [7.698, 5.417, 8.783], [7.756, 9.358, 12.58], [1.078, 6.037, 10.541], [0.432, 1.458, 18.765], [5.43, 0.07, 16.729], [7.301, 3.358, 20.219], [2.003, 0.149, 23.474], [2.077, 4.132, 19.71], [9.44, 5.306, 18.879], [3.752, 6.548, 23.905], [3.752, 9.355, 23.846], [7.251, 9.356, 23.854], [7.254, 1.298, 23.904], [3.752, 4.105, 23.851], [3.864, 4.799, 18.563], [7.588, 7.519, 20.306], [6.885, 9.725, 19.179], [8.992, 4.152, 21.898], [7.79, 2.386, 16.79], [9.001, 6.873, 22.09], [9.002, 0.151, 23.476], [5.501, 9.4, 21.892], [1.146, 6.414, 14.165], [3.483, 7.01, 10.603], [4.552, 1.879, 16.378], [0.184, 8.232, 20.219], [2.003, 5.4, 23.478], [0.458, 2.859, 20.252], [6.788, 7.839, 14.548], [8.991, 9.4, 21.892], [2.713, 8.853, 15.183], [7.25, 4.107, 23.859], [5.501, 4.151, 21.897], [5.504, 0.15, 23.478], [3.754, 3.718, 15.814], [5.408, 3.748, 19.564], [1.611, -0.175, 18.66], [3.752, 1.296, 23.904], [0.253, 2.736, 22.378], [2.043, 8.3, 19.377], [10.495, 6.484, 17.642], [2.0, 4.147, 21.896], [9.126, 8.083, 18.038], [3.754, 7.985, 22.375], [2.003, 1.621, 22.086], [5.502, 6.872, 22.092], [2.0, 9.396, 21.891], [1.422, 10.062, 16.539], [8.82, 9.136, 19.727], [0.25, 9.355, 23.844], [0.253, 6.548, 23.904], [5.686, 2.058, 14.551], [6.301, 5.567, 19.316], [0.253, 7.984, 22.374], [9.127, 0.539, 18.989], [7.252, 2.741, 22.381], [8.102, 5.313, 20.221], [7.254, 6.549, 23.906], [3.753, 2.736, 22.378], [5.514, 2.312, 18.105], [8.062, 8.204, 16.299], [0.254, 1.296, 23.903], [9.001, 5.402, 23.481], [5.505, 1.623, 22.092], [4.394, 6.39, 15.59], [7.134, 0.648, 17.782], [5.503, 5.401, 23.482], [9.002, 1.624, 22.09], [0.251, 4.106, 23.849], [8.057, 10.135, 16.392], [3.186, 5.967, 17.143], [1.227, 8.124, 17.408], [2.002, 6.87, 22.088], [9.911, 3.836, 15.29], [7.252, 7.99, 22.378], [1.435, 1.0, 11.971], [3.768, 7.84, 17.775], [3.66, 3.008, 20.3], [9.353, 6.641, 15.94], [9.57, 5.725, 14.058], [7.355, 4.52, 14.501], [4.84, 8.535, 15.96], [10.09, 4.412, 12.411], [8.7, 1.781, 13.789], [9.857, 2.122, 12.126], [6.418, 7.772, 17.209], [0.292, 1.233, 16.746], [1.325, 8.196, 14.086], [5.666, 7.785, 19.258], [3.696, 1.0, 13.296], [8.276, 2.973, 15.132], [5.136, 4.804, 14.466], [1.472, 3.13, 15.934], [1.371, 5.302, 16.6], [1.692, 2.99, 18.111], [2.813, 1.022, 16.186], [5.537, 7.939, 12.111]]}, "run_times": ["melt and quench of 2 cells with the learned potential PET-MAD, 64 runs (166 atoms): 3,004 to 6,030 s each on 4 vCPUs (AMD EPYC).", "r²SCAN relaxation, 127 runs (166 atoms): 113 to 1,209 s each on 16 vCPUs (AMD EPYC, Intel Xeon).", "HSE06 single point, 4 runs (166 atoms): 428 to 587 s each on 16 vCPUs (AMD EPYC)."]}